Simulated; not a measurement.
{"formula": "BaNb2O3(AsO4)2", "space_group": "R-3m", "property": "band gap under pressure", "method": {"name": "r²SCAN, from cells of slightly less and more volume with the shape and atoms relaxed, at 0 K", "program": "dft", "known_error": "In our tests of r²SCAN on nine mostly stiff crystals without moments, the gap's dE/d ln V was on average 1.0 eV from the measured one and its dE/dP 7 meV per GPa, though a soft crystal's error per GPa can be many times that."}, "notes": ["The remaining notes are on the crystal's structure and ground state.", "The gap in r²SCAN is typically 20 to 30% too narrow, by our tests."], "caution": "Some of these results are doubtful; see the notes after them.", "values": {"gap_slope_with_pressure_meV_per_GPa": null, "gap_slope_with_log_volume_eV": null, "least_direct_gap_slope_with_log_volume_eV": null, "hydrostatic_bulk_modulus_GPa": 75.0}, "structure": {"cell": {"a": 5.463, "c": 28.889}, "sites": [["Ba", "3a", 0, 0, 0], ["Nb", "6c", 0, 0, 0.1304], ["As", "6c", 0, 0, 0.3977], ["O", "6c", 0, 0, 0.3406], ["O", "9d", 0.5, 0, 0.5], ["O", "18h", 0.1652, 0.8348, 0.0844]], "relaxed_in": "r²SCAN", "starting_structure": "a calculated one, made by putting other elements into a structure from the Materials Project or the Crystallography Open Database and relaxing it with the learned potential PET-OMat"}, "ground_state": {"method": "r²SCAN", "program": "dft", "energy_above_hull_meV_per_atom": 9, "band_gap_eV": 2.59, "magnetic_order": "none"}, "notes_on_the_results": {"notes": ["With 2% less and more volume (steps of 0.02 in ln V), and the shape and atoms relaxed, the pressure changes by +1.62 and −1.38 GPa, which is a bulk modulus of 75.0 GPa. Each 1% of volume changes a by 0.18% and c by 0.63%.", "The r²SCAN gap changes by +38 meV when squeezed and by −27 meV when stretched. Those make no single slope. The squeezed side alone gives a dE/d ln V of −1.92 eV and the stretched side −1.36, and neither counts as a result.", "The least direct gap changes by +38 meV when squeezed and by −27 meV when stretched. Those make no single slope. The squeezed side alone gives a dE/d ln V of −1.92 eV and the stretched side −1.36, and neither counts as a result."]}, "run_times": {"this_property": ["r²SCAN relaxation in a fixed cell, 5 runs (16 atoms, 196 k-points): from 9 s (2 steps) to 20 s (4 steps) on 16 vCPUs (AMD EPYC), summing to 68 s.", "r²SCAN single point with band energies, 3 runs (16 atoms, 49 k-points, bands at 30 k-points): 12 to 13 s each on 4 vCPUs (AMD EPYC), summing to 38 s.", "Together these used 21 vCPU-minutes."]}}